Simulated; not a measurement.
{"formula": "Mg4RhIrSi2", "space_group": "P-6m2", "property": "relaxed structure and formation energy", "method": {"name": "r²SCAN", "program": "dft", "known_error": "On alloys and other crystals with few anions or none in our tests, it missed measured formation enthalpies by 0.05 eV per atom and volumes by 1.5% on average. Its competing phases and elements may have used any of our builds. Put on one zero, their energies agreed within 0.13 meV per atom in nine of ten, but about one magnetic run in fifty ended in another state."}, "notes": ["A learned potential took the relaxation's first steps, and DFT finished it. No distortion of lower symmetry was looked for, except any that an order of spins or orbitals brings, so the crystal may be unstable against one.", "The values with spin–orbit coupling rest on a further run, with no atom moved. All the others leave it out.", "The hull is built from a list of measured and predicted phases of these elements, in the same method. Most of those were relaxed by a learned potential and then loosely by DFT, which in a few left the potential's cell as it was.", "In our tests the cohesive energies of 22 transition metals missed by 0.4 eV per atom on average, and a compound carries its elements' errors in proportion.", "The states at the Fermi level are averaged over about 0.1 eV.", "A label such as Mg1 counts that element's sites, in the structure's order.", "The formation energy is relative to hcp Mg, fcc Rh, fcc Ir and diamond Si.", "Our list of phases has no other structure of this formula, so none was compared."], "values": {"formation_energy_eV_per_atom": -0.613, "energy_above_hull_meV_per_atom": 1, "cohesive_energy_eV_per_atom": 4.21, "band_gap_eV": 0.0, "states_at_fermi_level_per_eV_per_atom": 0.18, "unenhanced_sommerfeld_coefficient_mJ_per_K2_per_mol_of_atoms": 0.44, "density_g_per_cm3": 5.6, "volume_Å3_per_atom": 16.64, "magnetic_order": "none", "formation_energy_with_spin_orbit_eV_per_atom": -0.606, "band_gap_with_spin_orbit_eV": 0.0, "states_at_fermi_level_with_spin_orbit_per_eV_per_atom": 0.19, "dimensions_of_bonding": 3, "is_polar": false, "nearest_neighbours_Å": {"Ir–Si": 2.41, "Rh–Si": 2.41, "Mg–Ir": 2.81, "Mg–Si": 2.81}, "neighbours": {"Mg1": "3 Ir at 2.81 Å, 3 Si at 2.81 Å, 4 Mg (3 at 2.84 and 1 at 2.91 Å) and 1 Rh at 2.96 Å", "Mg2": "3 Si at 2.82 Å, 3 Rh at 2.82 Å, 4 Mg (3 at 2.84 and 1 at 2.93 Å) and 1 Ir at 2.96 Å", "Rh": "3 Si at 2.41 Å and 8 Mg (6 at 2.82 and 2 at 2.96 Å)", "Ir": "3 Si at 2.41 Å and 8 Mg (6 at 2.81 and 2 at 2.96 Å)", "Si1": "3 Rh at 2.41 Å and 6 Mg at 2.82 Å", "Si2": "3 Ir at 2.41 Å and 6 Mg at 2.81 Å"}, "lowest_mixture_of_other_formulas": [{"formula": "Mg2IrSi", "space_group": "P6_3/mmc", "share_of_atoms": 0.5, "formation_energy_eV_per_atom": -0.642, "structure_is_from": "OQMD"}, {"formula": "Mg2RhSi", "space_group": "P6_3/mmc", "share_of_atoms": 0.5, "formation_energy_eV_per_atom": -0.585, "structure_is_from": "OQMD"}], "energy_above_that_mixture_meV_per_atom": 1}, "structure": {"cell": {"a": 4.169, "c": 8.843}, "sites": [["Mg", "2g", 0, 0, 0.3352], ["Mg", "2h", "1/3", "2/3", 0.1657], ["Rh", "1a", 0, 0, 0], ["Ir", "1d", "1/3", "2/3", 0.5], ["Si", "1e", "2/3", "1/3", 0], ["Si", "1f", "2/3", "1/3", 0.5]], "relaxed_in": "r²SCAN", "before_relaxation": {"source": "a calculated one from the Open Quantum Materials Database", "space_group": "P-6m2", "cell": {"a": 4.201, "c": 8.849}, "sites": [["Mg", "2g", 0, 0, 0.3333], ["Mg", "2h", "1/3", "2/3", 0.1664], ["Rh", "1a", 0, 0, 0], ["Ir", "1d", "1/3", "2/3", 0.5], ["Si", "1e", "2/3", "1/3", 0], ["Si", "1f", "2/3", "1/3", 0.5]]}}, "notes_on_the_results": {"notes": ["No lower state came from starting with parallel or opposed spins."]}, "run_times": {"relaxation_and_ground_state": ["The learned potential PET-MAD, first guess at the structure, which DFT may not use (8 atoms): 15 s on 4 vCPUs (AMD EPYC).", "r²SCAN single point, 7 runs: from 8 s (8 atoms, 400 k-points, light settings) to 30 s (16 atoms, 162 k-points, spin-polarised, light settings) on 4 vCPUs (AMD EPYC), summing to 99 s.", "r²SCAN single point, 2 runs (16 atoms, 200 k-points, spin-polarised, light settings): 15 to 19 s each on 16 vCPUs (AMD EPYC).", "r²SCAN relaxation (8 atoms, 405 k-points, 5 steps): 16 s on 4 vCPUs (AMD EPYC).", "r²SCAN single point with band energies (8 atoms, 500 k-points, bands at 158 k-points): 16 s on 4 vCPUs (AMD EPYC).", "r²SCAN single point with density of states (8 atoms, 196 k-points, 1,568-point k-mesh for the density of states): 15 s on 4 vCPUs (AMD EPYC).", "r²SCAN+SOC single point with density of states (8 atoms, 196 k-points, 1,568-point k-mesh for the density of states): 21 s on 16 vCPUs (AMD EPYC).", "Together these used 25 vCPU-minutes."]}}